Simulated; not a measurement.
{"formula": "TaNbO5", "space_group": "Pnma", "property": "band gap under pressure", "method": {"name": "r²SCAN, from cells of slightly less and more volume with the shape and atoms relaxed, at 0 K", "program": "dft", "known_error": "In our tests of r²SCAN on nine mostly stiff crystals without moments, the gap's dE/d ln V was on average 1.0 eV from the measured one and its dE/dP 7 meV per GPa, though a soft crystal's error per GPa can be many times that."}, "notes": ["The slopes leave out spin–orbit coupling, which can change them.", "The remaining notes are on the crystal's structure and ground state.", "Another structure of this formula, one from our own calculations in space group P-1, lies 87 meV per atom below the crystal.", "The gap in r²SCAN is typically 20 to 30% too narrow, by our tests."], "structure": {"cell": {"a": 12.286, "b": 5.707, "c": 7.137}, "sites": [["Ta", "4c", 0.1552, 0.25, 0.4679], ["Nb", "4c", 0.4448, 0.25, 0.6501], ["O", "4a", 0, 0, 0], ["O", "4c", 0.0772, 0.25, 0.6899], ["O", "4c", 0.3037, 0.25, 0.5183], ["O", "8d", 0.1198, 0.511, 0.3323]], "relaxed_in": "r²SCAN", "starting_structure": "a calculated one from the Materials Project"}, "values": {"gap_slope_with_pressure_meV_per_GPa": 46.4, "gap_slope_with_log_volume_eV": -5.11, "least_direct_gap_slope_with_log_volume_eV": -4.75, "hydrostatic_bulk_modulus_GPa": 110}, "ground_state": {"method": "r²SCAN", "program": "dft", "energy_above_hull_meV_per_atom": 89, "band_gap_eV": 2.99, "band_gap_with_spin_orbit_eV": 2.97, "magnetic_order": "none"}, "notes_on_the_results": {"notes": ["With 2% less and more volume (steps of 0.02 in ln V), and the shape and atoms relaxed, the pressure changes by +2.15 and −2.26 GPa, which is a bulk modulus of 110 GPa. Each 1% of volume changes a by 0.34%, b by 0.21% and c by 0.45%.", "The r²SCAN gap changes by +100 meV when squeezed and by −105 meV when stretched, so dE/d ln V is −5.11 eV and dE/dP is 46.4 meV per GPa.", "The least direct gap changes by +92 meV when squeezed and by −98 meV when stretched, so its dE/d ln V is −4.75 eV and its dE/dP is 43.1 meV per GPa."]}, "run_times": {"this_property": ["r²SCAN relaxation in a fixed cell, 8 runs (28 atoms, 80 k-points): from 21 s (4 steps) to 41 s (5 steps) on 16 vCPUs, summing to 4.0 min.", "r²SCAN single point with band energies, 3 runs (28 atoms, bands at 25 k-points): from 8 s to 10 s (both of those: 16 k-points) on 16 vCPUs (AMD EPYC), summing to 28 s.", "Together these used 72 vCPU-minutes."]}}